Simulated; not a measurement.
{"formula": "LaCeN2I", "space_group": "P2_1/m", "property": "relaxed structure and formation energy", "method": {"name": "r²SCAN+rVV10", "program": "dft", "known_error": "On compounds with a large volume per atom in our tests, it missed measured formation enthalpies by 0.06 eV per atom and volumes by 1.7% on average. Its competing phases and elements may have used any of our builds. Put on one zero, their energies agreed within 0.13 meV per atom in nine of ten, but about one magnetic run in fifty ended in another state."}, "notes": ["A learned potential took the relaxation's first steps, and DFT finished it. No distortion of lower symmetry was looked for, except any that an order of spins or orbitals brings, so the crystal may be unstable against one.", "The values with spin–orbit coupling rest on a further run, with no atom moved. All the others leave it out.", "The hull is built from a list of measured and predicted phases of these elements, in the same method. Most of those were relaxed by a learned potential and then loosely by DFT, which in a few left the potential's cell as it was.", "A label such as N1 counts that element's sites, in the structure's order.", "Our list of phases has no other structure of this formula, so none was compared.", "The gap in r²SCAN+rVV10 is typically 20 to 30% too narrow, by our tests."], "values": {"formation_energy_eV_per_atom": -1.801, "energy_above_hull_meV_per_atom": 0, "cohesive_energy_eV_per_atom": 5.73, "band_gap_eV": 1.51, "gap_is_direct": false, "least_direct_gap_eV": 1.59, "density_g_per_cm3": 5.88, "volume_Å3_per_atom": 24.51, "magnetic_order": "none", "formation_energy_with_spin_orbit_eV_per_atom": -1.799, "band_gap_with_spin_orbit_eV": 1.43, "least_direct_gap_with_spin_orbit_eV": 1.51, "dimensions_of_bonding": 3, "is_polar": false, "nearest_neighbours_Å": {"Ce–N": 2.16, "La–N": 2.39, "La–I": 3.49}, "neighbours": {"La": "4 N (2 at 2.39, 1 at 2.42 and 1 at 2.49 Å), 3 I (1 at 3.49 and 2 at 3.64 Å) and 2 Ce at 3.61 Å", "Ce": "4 N (1 at 2.16, 1 at 2.25 and 2 at 2.29 Å), 3 I (1 at 3.49 and 2 at 3.67 Å), 2 Ce at 3.55 Å and 2 La at 3.61 Å", "N1": "3 Ce (1 at 2.25 and 2 at 2.29 Å) and 1 La at 2.49 Å", "N2": "1 Ce at 2.16 Å and 3 La (2 at 2.39 and 1 at 2.42 Å)", "I": "3 La (1 at 3.49 and 2 at 3.64 Å) and 3 Ce (1 at 3.49 and 2 at 3.67 Å)"}, "shortest_distances_of_other_pairs_Å": {"La–La": 3.68}, "lowest_mixture_of_other_formulas": [{"formula": "Ce2N2I", "space_group": "I4/mmm", "share_of_atoms": 0.5, "formation_energy_eV_per_atom": -1.804, "structure_is_from": "Alexandria"}, {"formula": "La2N2I", "space_group": "C2/m", "share_of_atoms": 0.5, "formation_energy_eV_per_atom": -1.64, "structure_is_from": "our own calculations"}], "energy_above_that_mixture_meV_per_atom": -79}, "structure": {"cell": {"a": 7.383, "b": 4.227, "c": 8.187, "beta": 106.43}, "sites": [["La", "2e", 0.1599, 0.25, 0.4197], ["Ce", "2e", 0.1354, 0.25, 0.9059], ["N", "2e", 0.9872, 0.25, 0.1109], ["N", "2e", 0.995, 0.25, 0.6363], ["I", "2e", 0.5431, 0.25, 0.2499]], "relaxed_in": "r²SCAN+rVV10", "before_relaxation": {"source": "a calculated one from the Alexandria database", "space_group": "P2_1/m", "cell": {"a": 7.513, "b": 4.25, "c": 8.236, "beta": 106.24}, "sites": [["La", "2e", 0.1571, 0.25, 0.4194], ["Ce", "2e", 0.1331, 0.25, 0.9052], ["N", "2e", 0.9888, 0.25, 0.1118], ["N", "2e", 0.995, 0.25, 0.6356], ["I", "2e", 0.5414, 0.25, 0.251]]}}, "notes_on_the_results": {"notes": ["Through its 4 N and 3 I, La shares a face with 1 Ce, edges with 6 La and 3 Ce, and corners with 6 Ce. Through its 4 N and 3 I, Ce shares a face with 1 La, edges with 3 La and 6 Ce, and corners with 6 La.", "The formation energy is relative to double hcp La, fcc Ce, N₂ molecules and solid I₂.", "The relaxed crystal is itself among the listed phases, one from Alexandria.", "No moments survive from a start with parallel spins.", "The band gap is indirect, from a point near k = (0.03, 0.32, −0.49) to Γ. The least direct gap lies at a point near k = (0.28, 0.32, 0.33). Here k is in the reciprocal axes of the conventional cell."]}, "run_times": {"relaxation_and_ground_state": ["The learned potential PET-MAD, first guess at the structure, which DFT may not use (10 atoms): 11 s on 4 vCPUs (AMD EPYC).", "r²SCAN+rVV10 single point, 2 runs (10 atoms): 12 s (32 k-points) and 24 s (36 k-points, spin-polarised) on 4 vCPUs (Intel Xeon).", "r²SCAN+rVV10 single point (10 atoms, 168 k-points): 8 s on 16 vCPUs (Intel Xeon).", "r²SCAN+rVV10 relaxation (10 atoms, 36 k-points, 6 steps): 7 s on 16 vCPUs (AMD EPYC).", "r²SCAN+rVV10 single point with band energies (10 atoms, 36 k-points, bands at 101 k-points): 6 s on 16 vCPUs (AMD EPYC).", "r²SCAN+rVV10 single point with band energies, 2 runs (10 atoms, 36 k-points): 21 s (bands at 30 k-points) and 22 s (bands at 44 k-points) on 4 vCPUs (Intel Xeon).", "r²SCAN+rVV10+SOC single point with band energies (10 atoms, 32 k-points, bands at 15 k-points): 9 s on 16 vCPUs (AMD EPYC).", "Together these used 14 vCPU-minutes."]}}